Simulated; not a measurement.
{"formula": "Sr4CaO5", "space_group": "I4/m", "property": "surface energy and band edges", "of": {"face": "(1 1 0)", "terminations": ["SrO, with CaO at 1.12 Å beneath it as cut", "SrO, with SrO at 1.23 Å beneath it as cut"]}, "method": {"name": "r²SCAN on a slab, with HSE06 for the band edges that are marked so", "program": "dft", "known_error": "In our tests on ten faces, ionisation energies were on average 0.4 eV off in HSE06 and 0.8 in r²SCAN, and up to 1.1 and 1.7 too low (MgO), and seven faces' affinities 0.3 and 0.4 eV off on average, and up to 0.9 and 1.2; the surface energy is untested."}, "notes": ["The band edges are the crystal's own, and leave out the face's states in the gap, which either side may hold.", "The cut breaks 17.2 Sr–O (2.53 to 2.64 Å) and 3.4 Ca–O (2.45 Å) bonds per nm², for the two new faces together.", "The slab's two sides differ, so its energy and stress are their means, and any pair of numbers is in the order of the terminations.", "The slab is bare and stoichiometric. A learned potential (PET-OMat) chose its cut and starting positions, from which r²SCAN relaxed it, with its middle held. A reconstruction may have been missed.", "The remaining notes are on the crystal's structure and ground state.", "The gap in r²SCAN is typically 20 to 30% too narrow, by our tests."], "caution": "Some of these results are doubtful; see the notes after them.", "values": {"mean_surface_energy_J_per_m2": 0.95, "ionisation_energy_eV": [3.92, 3.96], "electron_affinity_eV": [0.05, 0.09], "ionisation_energy_hse06_eV": [4.53, 4.57], "electron_affinity_hse06_eV": [-0.35, -0.31], "filled_surface_states_above_valence_top_eV": 0.29, "empty_surface_states_below_conduction_bottom_eV": 0.83, "mean_tensile_surface_stress_averaged_over_directions_N_per_m": 0.8, "outer_atoms_move_out_from_slab_middle_A": [{"Sr": 0.03, "O": -0.11}, {"Sr": -0.07, "O": -0.2}]}, "structure": {"cell": {"a": 8.044, "c": 5.101}, "sites": [["Sr", "8h", 0.2021, 0.3995, 0], ["Ca", "2a", 0, 0, 0], ["O", "2b", 0, 0, 0.5], ["O", "8h", 0.0952, 0.7102, 0]], "relaxed_in": "r²SCAN", "starting_structure": "a calculated one from the Alexandria database", "slab": {"atoms": 40, "thickness_A": 22.8, "surface_cell": {"a": 5.1, "b": 6.23, "gamma": 65.9}}}, "ground_state": {"method": "r²SCAN", "program": "dft", "energy_above_hull_meV_per_atom": 20, "magnetic_order": "none"}, "notes_on_the_results": {"notes": ["The lowest of the face's empty states lies only 0.88 eV under the lower of the two vacuum levels. If it's on that side, it may reach well outside the face.", "Another cut of this face gives 1.01 J/m²."]}, "run_times": {"this_property": ["The learned potential PET-OMat, first guess at the structure, which DFT may not use (10 atoms): 13 s on 4 vCPUs (AMD EPYC).", "The learned potential PET-OMat, screening and relaxations of candidate slabs, 3 runs (at most 128 atoms): from 23 s (1 face) to 5.4 min (14 faces) on 16 vCPUs, summing to 7.4 min.", "r²SCAN relaxation in a fixed cell, 8 runs (cell with vacuum): from 14 s (30 atoms, 16 k-points, 5 steps) to 42 s (70 atoms, 8 k-points, 4 steps) on 16 vCPUs (AMD EPYC), summing to 3.9 min.", "r²SCAN single point, 7 runs (cell with vacuum): from 18 s (50 atoms, 9 k-points) to 35 s (70 atoms, 8 k-points) on 16 vCPUs (AMD EPYC), summing to 3.1 min.", "r²SCAN single point, 9 runs: from 10 s (10 atoms, 80 k-points) to 60 s (30 atoms, 16 k-points, cell with vacuum) on 4 vCPUs (AMD EPYC), summing to 3.9 min.", "r²SCAN single point with band energies, 4 runs (cell with vacuum): from 40 s (40 atoms, 16 k-points, bands at 26 k-points) to 78 s (70 atoms, 8 k-points, bands at 18 k-points) on 16 vCPUs (AMD EPYC), summing to 4.1 min.", "r²SCAN single point with band energies (10 atoms, 45 k-points, bands at 1 k-point): 6 s on 4 vCPUs (AMD EPYC).", "HSE06 single point with band energies (10 atoms, 45 k-points, bands at 2 k-points): 12 s on 16 vCPUs (AMD EPYC).", "HSE06 single point, 4 runs (cell with vacuum): from 4.2 min (30 atoms, 9 k-points) to 7.4 min (50 atoms, 3 k-points) on 16 vCPUs (AMD EPYC), summing to 23 min.", "Together these used 12 vCPU-hours.", "These runs were for 4 cuts of its faces together."]}}